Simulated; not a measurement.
{"formula": "BaMgSn3", "space_group": "I4mm", "property": "Mössbauer parameters", "of": {"nucleus": "119Sn"}, "method": {"name": "r²SCAN", "program": "dft", "known_error": "In our tests its isomer shifts missed 27 measured ones by 0.12 mm/s on average, and its splittings were typically a quarter off, and too large for tin(II)."}, "notes": ["The parameters are for atoms at rest. Velocities are for the γ ray of 23.87 keV. The splitting has the sign of eQVzz, for the excited level's tabulated quadrupole moment Q of −132 mb (Stone, IAEA, INDC(NDS)-0833, 2021). A site's number counts its element's sites in the structure's order.", "The isomer shift is against CaSnO₃ or SnO₂, from the density at the nucleus by a straight line that is fitted to the measured shifts of 27 sites. How well it ranks similar crystals hasn't been tested.", "Spin–orbit coupling is left out, which can move the gradients at and beside Sn. In our tests it moved some heavy elements' by next to nothing, and Bi's in Bi₂Se₃ by over half.", "The remaining notes are on the crystal's structure and ground state.", "r²SCAN puts grey tin, the reference for Sn, about 0.1 eV per atom too far below white tin, the metal (against the real difference in Mehl et al., arXiv:2010.07168). So a metal's formation energy can be about 0.1 eV too high for each Sn atom, as our fit to measured intermetallics also finds, with a wide scatter. That changes its energy above the hull only where elemental Sn is a competing phase."], "caution": "The crystal's structure or ground state is in some doubt; see the notes after the results.", "values": {"sites": {"Sn1": {"isomer_shift_mm_per_s": 2.16, "quadrupole_splitting_mm_per_s": 1.34, "Vzz_1e21_V_per_m2": -16.1, "asymmetry": 0, "Vzz_axis": "along c (towards a neighbouring Mg)"}, "Sn2": {"isomer_shift_mm_per_s": 2.39, "quadrupole_splitting_mm_per_s": -1.59, "Vzz_1e21_V_per_m2": 17.6, "asymmetry": 0.74, "Vzz_axis": "at right angles to c"}}, "mean_isomer_shift_mm_per_s": 2.31}, "structure": {"cell": {"a": 5.269, "c": 11.202}, "sites": [["Ba", "2a", 0, 0, 0], ["Mg", "2a", 0, 0, 0.3626], ["Sn", "2a", 0, 0, 0.6163], ["Sn", "4b", 0, 0.5, 0.2465]], "relaxed_in": "r²SCAN", "starting_structure": "a calculated one from the Alexandria database"}, "ground_state": {"method": "r²SCAN", "program": "dft", "energy_above_hull_meV_per_atom": 73, "magnetic_order": "none"}, "notes_on_the_results": {"notes": ["By Löwdin's projections, Sn1's valence shell holds 1.48 s and 2.85 p electrons, of which the p orbital along the axis of Vzz holds 1.14 electrons, and the two across it 0.85 each on average; Sn2's valence shell holds 1.60 s and 2.95 p electrons, of which the p orbital along the axis of Vzz holds 0.75 electrons, and the two across it 1.10 each on average. These counts move charge from anions to cations, so they compare only between sites with like neighbours, and to about 0.03 electron. In our tests such counts followed large changes of a gradient, but not always those of about 10%. In a few test crystals an s electron was worth about +3.6 mm/s of shift, and a p electron −0.4.", "The remaining notes are on the crystal's structure and ground state.", "Another structure of this formula, one from Alexandria in space group C2, lies 12 meV per atom below the crystal."]}, "run_times": {"this_property": ["r²SCAN single point with electric field gradients (5 atoms, 3,200 k-points): 8 s on 16 vCPUs (AMD EPYC).", "r²SCAN single point with electric field gradients (5 atoms, 1,152 k-points): 27 s on 4 vCPUs (Intel Xeon).", "r²SCAN single point (5 atoms, 600 k-points): 21 s on 4 vCPUs (Intel Xeon).", "Together these used 5.3 vCPU-minutes."]}}